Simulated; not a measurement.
{"formula": "Sr3(BO3)2", "space_group": "R-3c", "property": "large polarons", "method": {"name": "r²SCAN, by Fröhlich's model and Feynman's solution of it, from the band masses, the Born charges and the vibrations at Γ", "program": "dft", "known_error": "In our tests on six simple semiconductors and halides, the electrons' coupling lay within 20% of the value that follows from measurements in five (listed by Devreese, arXiv:cond-mat/0004497) and was half of it in CuCl (whose measured phonon we took from memory), and holes, edges of d or f bands and compounds of Pb, Bi or Po weren't tested."}, "notes": ["Masses are in electron masses, at the polar phonons' energy from each band edge, and α is the Fröhlich coupling. The model leaves out short-range forces, which can trap a carrier whatever its α.", "Here k is in the reciprocal vectors of the cell that is given.", "The remaining notes are on the crystal's structure and ground state.", "The gap in r²SCAN is typically 20 to 30% too narrow, by our tests."], "caution": "Some of these results are doubtful; see the notes after them.", "structure": {"cell": {"a": 9.055, "c": 12.534}, "sites": [["Sr", "18e", 0.3547, 0, 0.25], ["B", "12c", 0, 0, 0.1156], ["O", "36f", 0.01, 0.1581, 0.3857]], "relaxed_in": "r²SCAN", "starting_structure": "a measured one from the Crystallography Open Database"}, "values": {"electron_frohlich_coupling": 2.75, "electron_polaron_binding_meV": 148, "electron_polaron_mass_m_e": 0.86, "hole_frohlich_coupling": 7.18, "hole_polaron_binding_meV": null, "hole_polaron_mass_m_e": null, "mean_longitudinal_polar_phonon_meV": 51}, "ground_state": {"method": "r²SCAN", "program": "dft", "energy_above_hull_meV_per_atom": 0, "magnetic_order": "none"}, "notes_on_the_results": {"notes": ["ε∞ is 2.94 and ε₀ is 9.52, and 1/ε∞ − 1/ε₀, as a mean over directions, is 0.235. The longitudinal polar modes that screen most lie between 25 and 162 meV. One mean stands for them only roughly.", "Electrons, at Γ: the conductivity mass is 0.47, and α uses ⟨√m⟩² = 0.48. Summed over the polar modes, α is 2.75, and with a mean phonon of 52 meV the length √(ħ/2mω) is 12.4 Å. The polaron is bound by 148 meV, and its mass is 0.86.", "Holes, at a point near k = (0, 0, 0.75): the conductivity mass is 2.5, and α uses ⟨√m⟩² = 2.9. Summed over the polar modes, α is 7.18, and with a mean phonon of 49 meV the length √(ħ/2mω) is 5.2 Å. The polaron is bound by 412 meV, and its mass is 120. With the band's anisotropy, the coupling is taken to add to the polaron's mass as α = 8.54 would in a round band. By direction and band, the masses run from about 1.7 to 10 or more, so one mass stands for them only roughly. The polaron's binding and mass count as no value, since so strongly coupled a carrier may well trap itself and hop, which a large polaron's model doesn't describe. At Γ the valence bands are within 0.03 eV of this edge, which a parabola with that conductivity mass wouldn't be, so the holes' values are rough."]}, "run_times": {"this_property": ["r²SCAN DFPT Γ-point phonons, permittivity and Born charges with their ground state (22 atoms, 32 k-points, 32-point k-mesh for the density and further k-points of its own for the field's response): 36 s on 16 vCPUs (AMD EPYC).", "r²SCAN single point with band energies, 2 runs (22 atoms, 32 k-points): 9 s (bands at 56 k-points) and 11 s (bands at 70 k-points) on 16 vCPUs (AMD EPYC).", "Together these used 15 vCPU-minutes."]}}